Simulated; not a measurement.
{"formula": "PrNiO3", "space_group": "R-3c", "property": "Bader charges", "method": {"name": "r²SCAN+U (U = 2.4 eV on Ni), with Bader's analysis of the density", "program": "our DFT code", "known_error": "In our tests on ten compounds of lanthanides with 4f in the core, our DFT code's charge on the lanthanide was 0.03 to 0.08 e higher than VASP's, and no other element's differed by more."}, "notes": ["A Bader charge is not an oxidation state: in a salt it's usually smaller, and in an alloy it also counts how the atoms share the space.", "Our own script averages the atoms' charges, and gives any maximum of the density on a bond between two like atoms of a non-metal or metalloid to those atoms.", "Electrons between the atoms, as in an electride, count as an atom's unless the density has a maximum there.", "The remaining notes are on the crystal's structure and ground state.", "Pr is calculated as trivalent, with its 4f electrons held in the core, so their moment and levels are left out. Its PAW file is pslibrary's, regenerated with an added f projector that was set by agreement with VASP.", "r²SCAN+U can choose the wrong magnetic order, or give one to a crystal that really has none."], "caution": "The crystal's structure or ground state is in some doubt; see the notes after the results.", "structure": {"cell": {"a": 5.477, "c": 12.936}, "sites": [["Pr", "6a", 0, 0, 0.25], ["Ni", "6b", 0, 0, 0], ["O", "18e", 0.4394, 0, 0.25]], "relaxed_in": "r²SCAN+U (U = 2.4 eV on Ni)", "starting_structure": "a calculated one from the Materials Project"}, "values": {"mean_charges_e": {"Pr": 2.22, "Ni": 1.44, "O": -1.22}, "mean_basin_volumes_Å3": {"Pr": 16.0, "Ni": 7.1, "O": 11.0}}, "ground_state": {"method": "r²SCAN+U", "program": "our DFT code", "energy_above_hull_meV_per_atom": 0, "magnetic_order_without_4f_moments": "ferromagnetic"}, "notes_on_the_results": {"notes": ["The remaining notes are on the crystal's structure and ground state.", "The Ni ions lie on a symmetry axis and, by a rough count from the net moment, may have their d level partly filled, and no run started from a Jahn–Teller distortion that alternates from ion to ion. So r²SCAN+U could have missed a gap that needs such a distortion, or an order of the orbitals or charges.", "The crystal comes out as a metal with its U, which suits insulators: a U favours moments, and an order of charges or orbitals that would open a gap can be missed."]}, "run_times": {"this_property": ["Our DFT code, r²SCAN+U single point with Bader charges (10 atoms, 9×9×9 k-mesh, spin-polarised): 21 s on 16 vCPUs (AMD EPYC)."]}}